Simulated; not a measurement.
{"formula": "C7H13IO5", "space_group": "C2", "property": "band gap", "method": {"name": "HSE06, without phonons or spin–orbit coupling, but for the values that name the coupling", "program": "dft", "known_error": "In our tests on crystals of molecules or rare-gas atoms, HSE06's gap was 2 to 4.6 eV narrower than our G₀W₀'s and 3.8 narrower than one measured band gap, though 0.3 above one edge of absorption."}, "notes": ["HSE06's band edges were sought on its k-mesh, at points where the ground state's bands lie at or near their edges, and where its own levels pointed to a narrower gap. So a place that symmetry doesn't fix is usually taken from those bands, and is only rough.", "The change that spin–orbit coupling makes to the gap is from HSE06 made self-consistent with it.", "Coordinates of k are in the reciprocal axes of the conventional cell."], "values": {"band_gap_eV": 4.9, "gap_type": "indirect", "valence_top_at": "zone-boundary point k = (0, 0, 0.5)", "conduction_bottom_at": "near k = (1, 0.44, −0.5)", "least_direct_gap_eV": 5.01, "least_direct_gap_at": "zone-boundary point k = (0, 0, 0.5)", "band_gap_with_spin_orbit_eV": 4.79, "least_direct_gap_with_spin_orbit_eV": 4.9}, "structure": {"cell": {"a": 16.471, "b": 4.451, "c": 15.262, "beta": 119.01}, "sites": [["C", "4c", 0.0124, 0, 0.3141], ["C", "4c", 0.024, 0.1398, 0.2312], ["C", "4c", 0.0678, 0.9767, 0.685], ["C", "4c", 0.0633, 0.3253, 0.8366], ["C", "4c", 0.1481, 0.1311, 0.8651], ["C", "4c", 0.1574, 0.0867, 0.7715], ["C", "4c", 0.224, 0.3497, 0.6867], ["H", "4c", 0.0245, 0.6181, 0.9013], ["H", "4c", 0.0774, 1.0035, 0.1466], ["H", "4c", 0.0712, 0.8725, 0.6226], ["H", "4c", 0.0654, 0.5163, 0.7926], ["H", "4c", 0.0833, 0.2946, 0.2634], ["H", "4c", 0.111, 0.2383, 0.0383], ["H", "4c", 0.1377, 0.9127, 0.8911], ["H", "4c", 0.173, 0.2798, 0.6108], ["H", "4c", 0.1903, 0.0138, 0.1063], ["H", "4c", 0.2125, 0.9225, 0.7872], ["H", "4c", 0.2174, 0.6928, 0.2829], ["H", "4c", 0.2359, 0.6001, 0.0108], ["H", "4c", 0.2497, 0.573, 0.6834], ["O", "4c", 0.0408, 0.9135, 0.1764], ["O", "4c", 0.0605, 0.4308, 0.9224], ["O", "4c", 0.1422, 0.144, 0.1045], ["O", "4c", 0.1843, 0.3709, 0.7507], ["O", "4c", 0.2305, 0.2636, 0.9424], ["I", "4c", 0.1336, 0.8089, 0.4328]], "relaxed_in": "r²SCAN+rVV10", "starting_structure": "a measured one from the Crystallography Open Database"}, "ground_state": {"method": "r²SCAN+rVV10", "program": "dft", "energy_above_hull_meV_per_atom": 223, "band_gap_eV": 4.03, "band_gap_with_spin_orbit_eV": 3.93, "magnetic_order": "none"}, "notes_on_the_results": {"notes": ["The remaining notes are on the crystal's structure and ground state.", "Its volume ends 6% smaller than in the measured structure from which it began. The calculation leaves out thermal and zero-point expansion."]}, "run_times": {"this_property": ["HSE06 single point with band energies (52 atoms, 24 k-points, bands at 6 k-points): 50 s on 32 vCPUs (Intel Xeon).", "HSE06 single point with band energies (52 atoms, 12 k-points, bands at 2 k-points): 39 s on 16 vCPUs (Intel Xeon).", "HSE06+SOC single point with band energies (52 atoms, 12 k-points, bands at 2 k-points): 2.4 min on 32 vCPUs (Intel Xeon).", "Together these used 1.9 vCPU-hours."]}}